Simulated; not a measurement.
{"property": "XPS core-level shifts at a defect", "host": "4H-SiC", "formula": "SiC", "space_group": "P6_3mc", "defect": "C on a site of Si next to Ga on a site of Si", "symbol": "C_Si–Ga_Si(-1)", "charge": -1, "series": ["Core-level shifts of Ga in 4H-SiC", "Core-level shifts of the host's atoms around a guest on a site of Si next to C on a site of Si in 4H-SiC"], "method": "Every value is calculated by DFT, and not measured, in the plane-wave PAW program VASP 6.6.1. The cell has 160 sites, on a lattice from r²SCAN in our DFT code, with one mean-value k-point, a cutoff of 410 eV, a finer grid for the density than usual and the PAW files C, Ga_d_GW and Si_GW. The start is the lowest state of this charge in an earlier search of many sites, shapes and spins, in r²SCAN and HSE06. Its relaxation is in the meta-GGA r²SCAN, as a closed shell. That state's bonds, charges and core levels are used to choose at most three atoms, within 5.5 Å of the defect. On that structure, r²SCAN, the screened hybrid HSE06 and the GGA PBEsol give each one's binding energy as the difference of two total energies (ΔSCF), without and with a whole core hole. Its electron leaves the cell, the valence electrons relax, and the atoms and the other core electrons are held. The hole has no spin, and there is no spin–orbit coupling. Such an energy holds a constant of the PAW file, so only its shift is given, from a reference in the same supercell. Our own code aligns each cell with the perfect one by its far atoms' core levels, and takes out the potential of a charged defect's images, as Kumagai and Oba's point charges (Phys. Rev. B 89, 195205) in the crystal's calculated static permittivity. Bader charges are from critic2, with the smooth valence density summed in the whole density's basins, so they can differ from all-electron ones. The warm-ups start from neutral atoms' density, which in a charged cell draws a harmless warning from VASP's mixer (BRMIX).", "definitions": "A positive shift is to a higher binding energy. It's that between two peaks of one sample, with one Fermi level, in the limit of few defects. A defect that moves the Fermi level also moves all the peaks together, which isn't counted. A charged defect's own potential is counted, with no screening by free carriers or by a nearby defect of the other sign. The initial-state part is from the Kohn–Sham core level in the ground state, and the screening part is the rest, which is negative where the electrons screen the hole better than at the reference. The final state is the one that an SCF with a closed shell reached, and there are no satellites, widths or intensities. Few atoms lie beside a dilute defect, so a shift doesn't show that its peak could be seen. A small v is a vacancy.", "lab_check": "This method missed its lab check, whose mark was a mean miss of 25%. On 36 shifts of a host's atom with one or two known bonds changed, r²SCAN's mean miss was 0.63 eV, or 56% of the measured shifts' mean size (59% in HSE06 and 52% in PBEsol). Of the 34 that were measured at 0.3 eV or more, it gave 33 the right sign and 1 almost no shift, but it gave the smaller shift of Si–H in silicon the wrong sign. All are lines of O, C, Si, Ge or As, so no metal's line was checked, and none was measured at a lone defect in a bulk crystal. They are of the same bond at a surface, at an interface or in a film, where its strain, screening and charge differ. Our shift was too large in 13 of the 14 where our defect was charged (mostly O–H), and too small in 15 of the 22 where it was neutral. On 6 shifts between two forms of a guest, mostly in heavily doped or implanted samples, r²SCAN's mean miss was 2.55 eV (89%), with every sign right. Most of that miss is from two shifts in SiO₂ between forms of opposite charge, which it made about 2.5 times too large.", "known_error": "In our tests in r²SCAN, a cell about twice as large moved 35 shifts at 16 charged defects by a mean 0.02 eV (1.5% of their mean size) and at most 0.08, and 12 shifts at 6 neutral ones by a mean 0.04 eV (6%) and at most 0.15, at a deep defect in silicon. A cutoff of 600 eV with harder PAW files for the light elements moved 20 shifts by a mean 0.01 eV (0.7%). Like atoms' core levels in the perfect cells differ by up to 0.04 eV, and mostly by under 0.01, so a shift of under 0.1 eV means little. Searching 61 defects again, with three times the random moves, found a lower state at 7 of their 183 stable charges (4%).", "lines": [{"line": "Ga 2p", "atom": "Ga1", "which": "the defect's own Ga", "neighbours_in_r²SCAN": "4 C at 1.98 to 2.03 Å", "Bader_charge_in_r²SCAN_e": 1.23, "against": "the line of Ga_Si(-1) in the same crystal", "shift_eV": {"r²SCAN": -0.03, "HSE06": -0.03, "PBEsol": -0.03}, "agreement_between_methods": "The three methods agree that it's within 0.1 eV of zero. They span 0.00 eV.", "parts_in_r²SCAN_eV": {"initial_state": -0.02, "screening": -0.01}, "alignment_and_images_included_in_r²SCAN_eV": -0.07, "reference_sites_in_r²SCAN": [{"neighbours": "4 C at 2.00 to 2.01 Å", "Bader_charge_e": 1.25}]}, {"line": "C 1s", "atom": "C2", "which": "part of the defect itself, on no site of C's own or sharing one", "neighbours_in_r²SCAN": "4 C at 1.63 to 1.69 Å", "Bader_charge_in_r²SCAN_e": 0.09, "against": "the mean line of C's sites in the perfect crystal", "shift_eV": {"r²SCAN": 2.93, "HSE06": 3.0, "PBEsol": 2.8}, "agreement_between_methods": "The three methods agree on the sign. They span 0.20 eV, or 7% of their mean size.", "parts_in_r²SCAN_eV": {"initial_state": 3.11, "screening": -0.18}, "alignment_and_images_included_in_r²SCAN_eV": -0.42, "reference_sites_in_r²SCAN": [{"share": 0.5, "neighbours": "4 Si at 1.88 to 1.90 Å", "Bader_charge_e": -2.77, "shift_from_the_mean_eV": -0.03}, {"share": 0.5, "neighbours": "4 Si at 1.89 Å", "Bader_charge_e": -2.77, "shift_from_the_mean_eV": 0.03}]}, {"line": "C 1s", "atom": "C7", "which": "of the C at and around the defect, the one with the largest negative initial-state shift, which is on or near a site of its own, 2.0 Å from the nearest part of the defect", "neighbours_in_r²SCAN": "3 Si at 1.83 to 1.84 Å and 1 Ga at 1.98 Å", "Bader_charge_in_r²SCAN_e": -2.57, "against": "the line of C on the same kind of site in the perfect crystal", "shift_eV": {"r²SCAN": -1.05, "HSE06": -1.08, "PBEsol": -0.99}, "shift_from_the_mean_line_of_all_its_sites_eV": {"r²SCAN": -1.03, "HSE06": -1.05, "PBEsol": -0.96}, "agreement_between_methods": "The three methods agree on the sign. They span 0.09 eV, or 9% of their mean size.", "parts_in_r²SCAN_eV": {"initial_state": -1.01, "screening": -0.04}, "alignment_and_images_included_in_r²SCAN_eV": -0.41, "reference_sites_in_r²SCAN": [{"share": 0.5, "neighbours": "4 Si at 1.88 to 1.90 Å", "Bader_charge_e": -2.77, "shift_from_the_mean_eV": -0.03}, {"is_this_atom's": true, "share": 0.5, "neighbours": "4 Si at 1.89 Å", "Bader_charge_e": -2.77, "shift_from_the_mean_eV": 0.03}]}], "structure_in_r²SCAN": {"shape": "One Ga lies on a 4-fold site of Si, with 4 C at 1.98 to 2.03 Å. One C lies on a 4-fold site of Si, with 4 C at 1.63 to 1.69 Å. Those two atoms are 3.05 Å apart. The site of Si that holds Ga is of kind 2 of 2, which has 4 C at 1.89 to 1.90 Å in the perfect crystal. The site of Si that holds C is of kind 1 of 2, which has 4 C at 1.88 to 1.89 Å in the perfect crystal.", "largest_force_eV_per_Å": 0.02, "triplet_above_the_closed_shell_at_this_structure_and_k_point_eV": 2.93, "nearest_and_most_shifted_atoms": {"columns": "atom, x, y and z (Å from the defect's middle), Bader charge (e), and initial-state shift (eV; C 1s, Ga 2p and Si 2p) from its own site in the perfect crystal, or for one of the defect's own atoms from its reference", "rows": ["Ga1 0.753 0.434 -1.254 +1.23 -0.02", "C2 -0.753 -0.434 1.254 +0.09 +3.11", "C3 0.592 0.342 0.770 -1.78 -0.06", "C4 -0.771 -0.444 2.928 -2.06 +0.37", "C5 -2.130 0.353 0.666 -2.04 +0.42", "C6 -0.760 -2.020 0.666 -2.04 +0.42", "C7 -0.843 -0.486 -1.989 -2.57 -1.01", "C8 2.396 -0.485 -1.960 -2.56 -0.88", "C9 0.777 2.318 -1.960 -2.56 -0.88", "Si10 2.246 -0.449 1.235 +2.75 -0.46", "Si11 0.734 2.171 1.234 +2.75 -0.46", "Si12 0.763 -1.317 3.692 +2.74 -0.29", "Si13 -0.760 1.322 3.694 +2.74 -0.29", "Si14 -0.769 -2.167 -1.275 +2.74 -0.51", "Si15 -2.261 0.418 -1.275 +2.74 -0.51", "Si16 -2.288 -1.320 3.697 +2.74 -0.31", "Si17 2.334 -2.209 -1.308 +2.77 -0.54", "Si18 -0.746 3.126 -1.308 +2.77 -0.54", "Si19 2.304 3.117 -1.314 +2.77 -0.52", "Si20 -0.771 -0.443 -3.823 +2.79 -0.55"]}, "references": {"Ga_Si(-1)": "One Ga lies on a 4-fold site of Si, with 4 C at 2.00 to 2.01 Å. The site of Si that holds Ga is of kind 2 of 2, which has 4 C at 1.89 to 1.90 Å in the perfect crystal."}, "primitive_cell_Å": ["3.0779 0.0000 0.0000", "-1.5390 2.6655 0.0000", "0.0000 0.0000 10.0772"], "supercell_matrix": [[0, 4, 0], [2, -1, -1], [-5, -2, 0]], "nearest_image_Å": 12.3}, "run_times": ["r²SCAN relaxation in VASP, with core levels and a triplet's single point, 2 runs (160 atoms): 367 to 811 s each on 16 vCPUs (AMD EPYC, Intel Xeon).", "r²SCAN relaxation of the perfect cell in VASP, with core levels (160 atoms): 178 s on 16 vCPUs (AMD EPYC).", "r²SCAN single point in VASP, and its Bader charges in critic2, 3 runs (160 atoms): 213 to 429 s each on 16 vCPUs (AMD EPYC).", "r²SCAN single points without a core hole and with each, in VASP, from a semilocal warm-up, 3 runs (160 atoms): 264 to 719 s each on 16 vCPUs (AMD EPYC, Intel Xeon).", "HSE06 single point without a core hole, in VASP, from a semilocal warm-up, 3 runs (160 atoms): 455 to 788 s each on 16 vCPUs (AMD EPYC, Intel Xeon).", "HSE06 single point with a core hole, in VASP, from a semilocal warm-up, 6 runs (160 atoms): 405 to 821 s each on 16 vCPUs (AMD EPYC, Intel Xeon).", "PBEsol single points without a core hole and with each, in VASP, from a semilocal warm-up, 3 runs (160 atoms): 139 to 409 s each on 16 vCPUs (AMD EPYC, Intel Xeon).", "PBEsol single point without a core hole, in VASP, from a semilocal warm-up (160 atoms): 79 s on 16 vCPUs (AMD EPYC)."]}